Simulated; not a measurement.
{"formula": "InPO4", "space_group": "Cmcm", "property": "effective masses", "method": {"name": "r²SCAN without spin–orbit coupling or phonons, as the bare bands' conductivity masses, averaged over each edge's carriers at 300 K", "program": "The DFT code and BoltzTraP2 26.3.1", "known_error": "In our tests against HSE06 with spin–orbit coupling, r²SCAN's mean masses were 8% off for the electrons of 12 semiconductors and 13% off for the holes of nine, which were mostly too light."}, "notes": ["A carrier's mass is the harmonic mean over directions.", "The distance to the next band is the least at one k-point, among the states within 0.1 eV of the edge.", "Coordinates of k are in the reciprocal axes of the conventional cell.", "The remaining notes are on the crystal's structure and ground state.", "The gap in r²SCAN is typically 20 to 30% too narrow, by our tests."], "structure": {"cell": {"a": 5.334, "b": 8.029, "c": 6.813}, "sites": [["In", "4a", 0, 0, 0], ["P", "4c", 0, 0.3528, 0.25], ["O", "8f", 0, 0.2537, 0.0609], ["O", "8g", 0.2389, 0.4666, 0.25]], "relaxed_in": "r²SCAN", "starting_structure": "a measured one from the Crystallography Open Database"}, "values": {"electron_mass_mₑ": 0.39, "electron_masses_by_direction_mₑ": {"along c": 0.38, "along b": 0.39, "along a": 0.4}, "electron_density_of_states_mass_mₑ": 0.38, "effective_density_of_conduction_states_at_300_K_per_cm3": 6e+18, "conduction_bottom_at": "Γ", "distance_to_the_next_conduction_band_eV": 3.45, "hole_mass_mₑ": 1.7, "hole_masses_by_direction_mₑ": {"along a": 1.1, "along c": 2.0, "along b": 2.5}, "hole_density_of_states_mass_mₑ": 1.7, "effective_density_of_valence_states_at_300_K_per_cm3": 5.4e+19, "valence_top_at": "zone-boundary point k = (0, 1, 0)", "distance_to_the_next_valence_band_eV": 0.3}, "ground_state": {"method": "r²SCAN", "program": "dft", "energy_above_hull_meV_per_atom": 0, "magnetic_order": "none"}, "run_times": {"this_property": ["r²SCAN single point with band energies, 2 runs (12 atoms, 60 k-points): 5 s (bands at 35 k-points) and 6 s (bands at 69 k-points) on 4 vCPUs (AMD EPYC).", "r²SCAN single point with band energies, 4 runs (12 atoms, 60 k-points): from 4 s (bands at 195 k-points) to 8 s (bands at 201 k-points) on 16 vCPUs, summing to 24 s.", "BoltzTraP2, band interpolation and Boltzmann transport (12 atoms, 3 bands, 460 irreducible k-points): 18 s on 4 vCPUs (Intel Xeon).", "Together these used 8.3 vCPU-minutes."]}}